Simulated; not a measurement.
{"material": "amorphous Si₅₆H₄₄ at 1.927 g/cm³", "family": "covalent amorphous films", "design": {"base": "Si", "second": "H", "second_percent": 44, "third": null, "third_percent": 0, "fourth": null, "fourth_percent": 0, "packing": 93}, "nominal_atomic_percent": {"H": 44.0, "Si": 56.0}, "method": "Learned potentials (NEPs) cooled 6 melts of about 146 atoms (starting temperature 1900 to 2200 K) at 4.2 to 73 K/ps, at the design's density. Of several coolings of each, the amorphous one of lowest energy was annealed by the learned potential PET-MAD. The amorphous ones were 6 from NEP89. r²SCAN+rVV10 then relaxed each glass's atoms at 0 K. Springs hindered gas molecules from forming while it was hot, and where there is Si they also hinder any O from bonding to C or H. The density is an input. So fast a quench leaves far more dangling bonds than a real film has, and the composition may really crystallise or unmix. VASP then calculated the cells in r²SCAN+rVV10 at one k-point, without spin. A cell counts as relaxed if no force is over 0.15 eV/Å. A learned potential proposes how the ions follow a strain or a field, and directions in which it slides are pinned. That can leave one cell's modulus a fifth too high. The moduli are Voigt's averages, an upper bound. Neighbours are counted within 0.4 Å of the sum of their covalent radii but not across four-membered rings, and their means are over the atoms other than hydrogen. The mean bond length averages each kind of bond's median, and leaves out bonds to hydrogen. The formation energy is from the elements' crystals and molecules, whose runs had their own cutoff and k-meshes, with no correction. The electrons' responses are plain r²SCAN's. The spectrum is of independent electrons on a finer mesh, with the empty bands raised by HSE06's shift. The index is at 633 nm, from ε∞ in a finite field, with that spectrum's dispersion. A defect's absorption can pull a cell's index below √ε∞.", "check_against_measurements": {"summary": "Against measurements on deposited films, at their measured densities, this method's mean error, and its root-mean-square error in a change, were: Young's modulus 15% high and 31% (9 cases, and 4 with no value); index 31% high and 76% (10 cases, and 7 with no value); dielectric constant κ 4% low and 23% (13 cases, and 1 with no value). Over amorphous materials of all sorts, they were 1% high and 2% for 50 bond lengths, and 1% high and 13% for 53 coordination numbers. The index did no better than predicting no change. No formation energy or thermal conductivity was compared.", "properties": {"Young's modulus": {"bar": "missed, with an error in a change of 31%, against a bar of 22% and 143% for predicting no change", "least_change_taken_as_resolved": "37%"}, "dielectric constant κ": {"bar": "missed, with an error in a change of 23%, against a bar of 15% and 40% for predicting no change", "least_change_taken_as_resolved": "27%"}, "mean bond length": {"bar": "missed, with an error in a change of 2.7% among films, against a bar of 2% and 22% for predicting no change", "least_change_taken_as_resolved": "4%"}, "mean coordination number": {"bar": "missed, with an error in a change of 13% (15% among films), against a bar of 10% and 69% for predicting no change", "least_change_taken_as_resolved": "17%"}}, "failed": {"refractive index": "an error in a change of 76%, against a bar of 3.5% and 18% for predicting no change"}}, "caution": "Some of these results are doubtful; see the notes after them.", "density_g_per_cm3": {"mean": 1.927, "standard_error": 0.0, "cells": 6}, "youngs_modulus_gpa": {"mean": 61.089, "standard_error": 0.445, "cells": 6}, "refractive_index": {"mean": 3.02, "standard_error": 0.029, "cells": 3}, "static_dielectric_constant": {"mean": 11.186, "standard_error": 0.861, "cells": 3}, "mean_coordination": {"mean": 3.996, "standard_error": 0.008, "cells": 6}, "mean_bond_length_angstrom": {"mean": 2.327, "standard_error": 0.001, "cells": 6}, "formation_energy_ev_per_atom": {"mean": 0.182, "standard_error": 0.005, "cells": 6}, "pressure_gpa": {"mean": 3.218, "standard_error": 0.085, "cells": 6}, "reuss_lower_bound_on_youngs_modulus_gpa": 57.834, "neighbours": {"H": {"Si": {"number": 1.01, "median_distance_angstrom": 1.488}}, "Si": {"H": {"number": 0.793, "median_distance_angstrom": 1.488}, "Si": {"number": 3.202, "median_distance_angstrom": 2.327}}}, "notes_on_the_results": {"remarks": ["Cell 2 gave no response to a field. Its gap in r²SCAN is under 0.25 eV, which is too narrow for a finite field.", "Cell 3's response to a field is kept, but is doubtful. Its gap in r²SCAN is under 0.25 eV on the spectrum's finer mesh, and defect levels often inflate such a cell's ε∞, which here is 9.1.", "Where a cell's gap on that mesh is over 0.25 eV, ε∞ is 8.9, 8.0.", "HSE06's highest filled and lowest empty levels at Γ, which may be a defect's, lie 0.71, 0.42, 0.39, 0.84 eV apart in the cells. It puts the six levels on each side of the gap 0.42 eV further apart, on average, than r²SCAN does.", "The cells' own indices are 2.988, 2.995, 3.076.", "These cells' mean spectrum absorbs at the index's wavelength (α is about 30,000 cm⁻¹), so that figure is the real part."]}, "run_times": ["melt and quenches on learned NEPs in LAMMPS, and an anneal on PET-MAD-S 1.6, 6 runs (145 to 146 atoms): 6,234 to 6,518 s each on 4 vCPUs (AMD EPYC).", "r²SCAN+rVV10 relaxation in VASP, 6 runs (145 to 146 atoms): 265 to 3,183 s each on 16 vCPUs (AMD EPYC).", "r²SCAN response to a field in VASP, 3 runs (145 to 146 atoms): 569 to 1,589 s each on 16 vCPUs (AMD EPYC, Intel Xeon).", "r²SCAN+rVV10 force constants in VASP, 3 runs (145 to 146 atoms): 480 to 874 s each on 16 vCPUs (Intel Xeon).", "r²SCAN+rVV10 elastic constants in VASP, 6 runs (145 to 146 atoms): 553 to 945 s each on 16 vCPUs (AMD EPYC, Intel Xeon).", "HSE06 levels in VASP, 4 runs (145 to 146 atoms): 63 to 154 s each on 16 vCPUs (AMD EPYC, Intel Xeon).", "r²SCAN optical spectrum in VASP, 4 runs (145 to 146 atoms): 326 to 410 s each on 16 vCPUs (AMD EPYC).", "r²SCAN response to a field in VASP, with no result: 80 s on 16 vCPUs (AMD EPYC)."]}